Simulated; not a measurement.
{"title": "On β-ZrF₄(100), one Zr atom takes 4 OiPr in exchange for the surface's halide", "sort": "ligand exchange", "process": "A model of a step in thermal atomic layer etching. Materials and reagents are varied systematically, so this pair needn't be a known or workable etch.", "surface": "β-ZrF₄(100). The reacting atom is one of the top Zr atoms, chosen for its low coordination. It starts with 6 F as neighbours, of which 1 F is terminal.", "notation": "Each energy is that of its equation's right side less the left, so it's negative where energy is released. What isn't in square brackets is a gas. OiPr is isopropoxide.", "series": [{"series": "On fluorides and fluorinated surfaces, a metal atom takes 4 OiPr in exchange for the surface's halide", "what_changes": "the surface", "here": "β-ZrF₄(100)"}, {"series": "On β-ZrF₄(100), one Zr atom takes 4 of an anionic ligand in exchange for the surface's halide", "what_changes": "the ligand", "here": "OiPr"}, {"series": "On β-ZrF₄(100), one Zr atom takes one OiPr after another", "what_changes": "their number", "here": 4}, {"series": "On fluorides and fluorinated surfaces, a metal atom takes as many OiPr as its valence", "what_changes": "the surface", "here": "β-ZrF₄(100)"}], "method": {"slab": "The slab was cut from the crystal, at r²SCAN+rVV10's lattice, as a stoichiometric and nonpolar one whose ending the learned potential PET-MAD chose. Both its sides were relaxed in r²SCAN+rVV10 before its lowest atoms were held. For this record DFT relaxed all but the 54 held atoms of the slab's 160 (Zr₃₂F₁₂₈), in a periodic cell of 12.59 by 12.59 Å at 75° (1.54 nm²) that is 32.5 Å high.", "dft": "Plane-wave PAW DFT in our DFT code, with a cutoff of 570 eV (around which the plane waves fade out), the Γ point alone, Gaussian smearing of 0.02 eV and a dipole correction. Each gas is one molecule in a box, at the same cutoff. Structures were converged on r²SCAN+rVV10's own forces, to 0.03 eV/Å unless a doubt says otherwise, by our optimiser, in which a learned potential only chooses the next point. Each energy is then a single point with a search for lower electronic states, magnetic ones included. The values in HSE06-D3(BJ), rev-vdW-DF2, RPBE and ωB97M-V are such single points on r²SCAN+rVV10's structures, and not those methods' own minima or saddles. RPBE has no dispersion term, so can put a state that dispersion binds, as it does a large adsorbed molecule, far too high.", "search": "Each changed surface was searched with the potential PET-MAD-S 1.6, learned from r²SCAN without spin, with D3(BJ) added, in 432 to 624 relaxations from random starts, short hot dynamics, ligands placed anew and hops of anions. Only forms in which every ligand is whole and bonded to the reacting atom, and no other metal atom has moved by over 1.6 Å, were counted. Those counts include a deeper search, from new starts and with more moves of anions, for the surface with 3 OiPr on its Zr atom and 3 F fewer, the surface with 4 OiPr on its Zr atom and 4 F fewer and the surface without its Zr atom and 4 F. The vacancy was also searched without the limit on moves, which gained 0.1 eV at most. Molecules' shapes and spins were searched with the learned potential OrbMol-v2. DFT relaxed the lowest one or few of each, and its own lowest is given. A lower form may exist.", "crystal": "The bulk crystal is ZrF₄ in the space group C2/c, relaxed in r²SCAN+rVV10, with a 3×3×4 mesh of k-points."}, "known_errors": ["This sort missed our check against the temperatures at which chlorosilanes and TiCl₄ begin to etch fluoride powders, which tests only an order. Over 17 cases, the energy of an atom's whole removal from one flat face in r²SCAN+rVV10 put 28 of 38 like pairs (74%) in the measured order, where the mark was 75% and chance gives 50%. Those cases rest on seven slabs, and no other ligand or sort of surface was tested.", "A search with twice the effort and another seed led DFT to a form of one of the changed surfaces over 0.1 eV lower in 11 of 46 repeated cases (by up to 1.33 eV). Those repeats were made without any deeper search. On halides, slabs with 1.5 to 2.1 times the atoms changed 12 cases' energies by 0.076 eV on average (2.1% of their mean size), and by at most 0.22. VASP, on the same structures and where it found the same total moments, changed 26 cases' energies by 0.035 eV on average (1.3% of their mean size), and by at most 0.18. A finer k-mesh changed 24 cases' energies by 0.007 eV on average (0.2% of their mean size), and by at most 0.08.", "With two or more ligands on the atom, one search alone can miss a far lower form. ", "Molecules and crystals passed our check of the changes between like cases, against measured or tabulated enthalpies, which include the vibrations that these energies lack. r²SCAN+rVV10's mean errors, with their shares of the enthalpies' mean size, were 0.17 eV (5%) for 19 sublimations of halides, 0.10 eV (9%) for 13 gaseous dimers and adducts, 0.31 eV (33%) for 9 gas reactions that each exchange two to four F for Cl (half of it from InF₃ alone) and 0.33 eV (35%) for 4 reactions that form gaseous acetylacetonates. In the first two groups its values mostly lie above the enthalpies. On r²SCAN+rVV10's structures the four shares were 4, 8, 50 and 52% in HSE06-D3(BJ); 11, 10, 39 and 46% in rev-vdW-DF2; 43, 42, 41 and 53% in RPBE; 4, 5, 35 and 24% in ωB97M-V.", "Energies are electronic ones, extrapolated to no smearing, with no zero-point, thermal or entropy terms and no spin–orbit coupling. They hold for this slab and coverage, and the slab's size wasn't varied for this case.", "These are differences between minima. No barrier was calculated, nor any decomposition of the ligands, and each gas is the one written molecule, though some would condense or form larger ones."], "values": [{"quantity": "energy to take up the last ligand from its acid", "definition": "[the surface with 3 OiPr on its Zr atom and 3 F fewer] + iPrOH → [the surface with 4 OiPr on its Zr atom and 4 F fewer] + HF", "eV": {"r²SCAN+rVV10": 0.37, "HSE06-D3(BJ)": 0.18, "rev-vdW-DF2": 0.08, "RPBE": -0.2, "ωB97M-V": 0.36}, "agreement": "The 4 methods with dispersion agree on the sign, and span 0.29 eV, or 78% of r²SCAN+rVV10's value. RPBE, without dispersion, has the opposite sign to r²SCAN+rVV10."}, {"quantity": "energy for the atom to leave with its ligands", "definition": "[the surface with 4 OiPr on its Zr atom and 4 F fewer] → [the surface without its Zr atom and 4 F] + Zr(OiPr)₄", "eV": {"r²SCAN+rVV10": 4.26, "HSE06-D3(BJ)": 3.93, "rev-vdW-DF2": 3.49, "RPBE": 0.37, "ωB97M-V": 4.31}, "agreement": "The 4 methods with dispersion agree on the sign, and span 0.82 eV, or 19% of r²SCAN+rVV10's value. RPBE, without dispersion, has the same sign as r²SCAN+rVV10."}, {"quantity": "energy for the atom to leave as its plain halide", "definition": "[the starting surface] → [the surface without its Zr atom and 4 F] + ZrF₄", "eV": {"r²SCAN+rVV10": 3.45, "HSE06-D3(BJ)": 3.1, "rev-vdW-DF2": 2.56, "RPBE": 0.65, "ωB97M-V": 3.49}, "agreement": "The 4 methods with dispersion agree on the sign, and span 0.93 eV, or 27% of r²SCAN+rVV10's value. RPBE, without dispersion, has the same sign as r²SCAN+rVV10."}, {"quantity": "energy of the whole removal from this site", "definition": "[the starting surface] + 4 iPrOH → [the surface without its Zr atom and 4 F] + Zr(OiPr)₄ + 4 HF", "eV": {"r²SCAN+rVV10": 5.29, "HSE06-D3(BJ)": 4.67, "rev-vdW-DF2": 4.28, "RPBE": 2.87, "ωB97M-V": 5.2}, "agreement": "The 4 methods with dispersion agree on the sign, and span 1.01 eV, or 19% of r²SCAN+rVV10's value. RPBE, without dispersion, has the same sign as r²SCAN+rVV10."}, {"quantity": "energy of the whole removal from the bulk crystal", "definition": "[one Zr atom's share of the bulk crystal] + 4 iPrOH → Zr(OiPr)₄ + 4 HF", "eV": {"r²SCAN+rVV10": 4.43, "HSE06-D3(BJ)": 3.85, "rev-vdW-DF2": 3.6, "RPBE": 2.59, "ωB97M-V": 4.33}, "agreement": "The 4 methods with dispersion agree on the sign, and span 0.83 eV, or 19% of r²SCAN+rVV10's value. RPBE, without dispersion, has the same sign as r²SCAN+rVV10."}], "notes": ["In the search for the surface with 3 OiPr on its Zr atom and 3 F fewer, the learned potential met a form 0.64 eV below its own lowest, in which a ligand was no longer bonded to the reacting atom, and which DFT didn't calculate. That form was passed over, so the state may be metastable.", "With 3 OiPr, a ligand is mainly bonded to a neighbouring Zr atom.", "In the search for the surface with 4 OiPr on its Zr atom and 4 F fewer, the learned potential met a form 0.44 eV below its own lowest, in which a ligand was no longer bonded to the reacting atom, and which DFT didn't calculate. That form was passed over, so the state may be metastable.", "With 4 OiPr, the Zr atom has moved 2.8 Å from its site, and is already partly removed."], "states": {"about": "All of these are r²SCAN+rVV10's, unless a key names another method. An atom's number is its place in the cell, and a bonded neighbour is any atom within about 1.3 times the sum of the covalent radii. A slab's gap and edges are those of the whole thin slab at its k-points, surface states and underside included, so they aren't the material's own. Where a molecule has no bound empty level, its LUMO is a state of its box. The dipole is the whole cell's, and is positive where its positive end is on top. Numbers differ from state to state. Positions are those of the reacting atom, its ligands and their bonded neighbours, or of the atoms around a vacancy, with the vacuum along +z.", "each": [{"state": "the starting surface", "formula": "Zr₃₂F₁₂₈", "bonded_neighbours_Å": {"Zr25": "F143 1.87, F133 2.02, F110 2.03, F119 2.04, F124 2.05, F116 2.12"}, "bonds_that_tie_it_to_the_surface_Å": {"Zr25": [2.02, 2.03, 2.04, 2.05, 2.12]}, "bader_charges_e": {"Zr25": 2.88}, "gap_eV": {"r²SCAN+rVV10": 5.56, "HSE06-D3(BJ)": 7.06}, "band_edges_from_the_vacuum_eV": {"r²SCAN+rVV10": {"highest_filled": -10.82, "lowest_empty": -5.26}, "HSE06-D3(BJ)": {"highest_filled": -11.98, "lowest_empty": -4.92}}, "dipole_e_Å": 0.01, "positions_Å": "Zr25 15.18 11.83 17.91; F110 17.09 11.22 18.23; F116 15.98 12.85 16.23; F119 13.26 11.81 17.20; F124 15.23 10.32 16.52; F133 14.82 13.74 18.44; F143 14.66 11.03 19.52"}, {"state": "the surface with 3 OiPr on its Zr atom and 3 F fewer", "formula": "Zr₃₂C₉H₂₁O₃F₁₂₅", "other_starts_relaxed_by_dft_lie_higher_by_eV": [0.01, 0.22], "bonded_neighbours_Å": {"Zr25": "O180 1.90, O158 1.93, O169 2.45, F123 2.21, F115 2.22, F142 2.25, F118 2.25"}, "bonds_that_tie_it_to_the_surface_Å": {"Zr25": [2.21, 2.22, 2.25, 2.25]}, "ligands'_bonds_to_metal_atoms_Å": ["OiPr: O158–Zr25 1.93", "OiPr: O169–Zr21 2.03, O169–Zr25 2.45", "OiPr: O180–Zr25 1.90"], "rise_from_its_starting_place_Å": 0.19, "bader_charges_e": {"Zr25": 2.72, "O158": -1.17, "O169": -1.21, "O180": -1.17, "sum over the ligands": -1.67}, "gap_eV": {"r²SCAN+rVV10": 3.06, "HSE06-D3(BJ)": 4.19}, "dipole_e_Å": 1.08}, {"state": "the surface with 4 OiPr on its Zr atom and 4 F fewer", "formula": "Zr₃₂C₁₂H₂₈O₄F₁₂₄", "other_starts_relaxed_by_dft_lie_higher_by_eV": [0.11, 0.84, 0.92, 0.92], "bonded_neighbours_Å": {"Zr25": "O190 1.90, O179 1.90, O168 2.16, O157 2.20, F145 2.23, F130 2.24"}, "bonds_that_tie_it_to_the_surface_Å": {"Zr25": [2.23, 2.24]}, "ligands'_bonds_to_metal_atoms_Å": ["OiPr: O157–Zr23 2.05, O157–Zr25 2.20", "OiPr: O168–Zr24 2.12, O168–Zr25 2.16", "OiPr: O179–Zr25 1.90", "OiPr: O190–Zr25 1.90"], "rise_from_its_starting_place_Å": 1.74, "bader_charges_e": {"Zr25": 2.67, "O157": -1.21, "O168": -1.22, "O179": -1.21, "O190": -1.21, "sum over the ligands": -2.29}, "gap_eV": {"r²SCAN+rVV10": 2.89, "HSE06-D3(BJ)": 4.01}, "band_edges_from_the_vacuum_eV": {"r²SCAN+rVV10": {"highest_filled": -6.76, "lowest_empty": -3.87}, "HSE06-D3(BJ)": {"highest_filled": -7.54, "lowest_empty": -3.53}}, "dipole_e_Å": 1.19, "positions_Å": "Zr23 11.22 11.18 17.05; Zr24 13.89 15.54 17.99; Zr25 13.10 12.51 19.65; F130 12.33 14.29 18.53; F145 13.10 11.79 17.53; O157 11.23 11.48 19.08; C158 10.13 10.92 19.88; C159 10.61 9.67 20.59; C160 9.60 11.97 20.82; H161 9.34 10.65 19.17; H162 11.39 9.92 21.31; H163 9.77 9.22 21.12; H164 10.99 8.93 19.89; H165 9.44 12.92 20.31; H166 8.65 11.64 21.23; H167 10.30 12.12 21.64; O168 14.66 13.84 19.01; C169 16.05 13.88 19.44; C170 16.72 12.60 19.02; C171 16.11 14.11 20.94; H172 16.52 14.74 18.94; H173 16.27 11.76 19.55; H174 16.60 12.42 17.95; H175 17.78 12.64 19.27; H176 15.60 15.03 21.21; H177 15.65 13.27 21.47; H178 17.15 14.18 21.25; O179 12.53 13.35 21.25; C180 12.07 14.23 22.27; C181 11.78 15.59 21.67; C182 13.09 14.28 23.39; H183 11.13 13.80 22.66; H184 11.05 15.51 20.86; H185 11.37 16.26 22.42; H186 12.69 16.03 21.27; H187 14.02 14.72 23.03; H188 12.71 14.88 24.21; H189 13.30 13.28 23.76; O190 14.10 11.04 20.32; C191 14.77 9.97 20.97; C192 14.41 8.67 20.28; C193 14.43 9.99 22.45; H194 15.84 10.15 20.85; H195 14.60 8.76 19.21; H196 13.35 8.44 20.44; H197 15.01 7.85 20.67; H198 13.36 9.81 22.60; H199 14.69 10.95 22.90; H200 14.98 9.20 22.97"}, {"state": "iPrOH", "formula": "C₃H₈O", "bonded_neighbours_Å": {"H1": "O2 0.96"}, "bader_charges_e": {"H1": 0.55, "O2": -1.11}}, {"state": "HF", "formula": "HF", "bonded_neighbours_Å": {"H1": "F2 0.92"}, "bader_charges_e": {"H1": 0.72, "F2": -0.72}}, {"state": "the surface without its Zr atom and 4 F", "formula": "Zr₃₁F₁₂₄", "other_starts_relaxed_by_dft_lie_higher_by_eV": [0.0, 0.06, 0.11, 0.2], "bonded_neighbours_Å": {"F121": "Zr27 1.91", "F129": "Zr24 1.89", "F109": "Zr21 1.89", "Zr24": "F139 1.89, F129 1.89, F114 2.02, F115 2.12, F140 2.15, F120 2.17", "Zr21": "F109 1.89, F137 1.89, F138 2.05, F110 2.08, F112 2.13, F124 2.15", "Zr23": "F144 1.86, F111 2.04, F113 2.07, F116 2.07, F132 2.08, F123 2.09", "Zr26": "F89 2.03, F69 2.04, F120 2.05, F91 2.05, F67 2.09, F131 2.10, F128 2.11", "F116": "Zr23 2.07, Zr7 2.21"}, "gap_eV": {"r²SCAN+rVV10": 5.34, "HSE06-D3(BJ)": 6.87}, "dipole_e_Å": -0.05, "positions_Å": "Zr21 18.72 9.60 18.00; Zr23 11.12 11.19 16.97; Zr24 13.94 15.61 17.89; Zr26 16.74 14.57 15.05; F109 17.22 10.01 19.06; F116 12.07 10.85 15.17; F121 15.20 10.43 16.27; F129 13.27 13.93 18.42"}, {"state": "Zr(OiPr)₄", "formula": "ZrC₁₂H₂₈O₄", "bonded_neighbours_Å": {"Zr1": "O24 1.93, O13 1.93, O2 1.94, O35 1.94"}, "bader_charges_e": {"Zr1": 2.62, "O2": -1.26, "O13": -1.26, "O24": -1.26, "O35": -1.26}, "homo_lumo_gap_eV": {"r²SCAN+rVV10": 5.93, "HSE06-D3(BJ)": 6.42}, "positions_Å": "Zr1 9.66 11.12 10.21; O2 9.12 9.62 9.11; C3 8.98 8.50 8.28; C4 9.51 7.27 8.99; C5 9.69 8.75 6.96; H6 7.91 8.36 8.09; H7 9.00 7.13 9.95; H8 10.58 7.38 9.19; H9 9.37 6.37 8.39; H10 10.76 8.88 7.13; H11 9.30 9.65 6.48; H12 9.55 7.90 6.28; O13 10.58 12.43 9.12; C14 11.28 13.49 8.52; C15 10.56 14.80 8.78; C16 12.71 13.51 9.04; H17 11.30 13.30 7.44; H18 10.53 14.99 9.86; H19 11.07 15.63 8.29; H20 9.54 14.75 8.41; H21 13.20 12.55 8.85; H22 13.29 14.29 8.56; H23 12.71 13.68 10.12; O24 10.87 10.52 11.60; C25 11.89 10.03 12.43; C26 13.03 11.04 12.48; C27 12.36 8.67 11.92; H28 11.48 9.91 13.44; H29 13.45 11.17 11.48; H30 12.66 12.00 12.83; H31 13.82 10.70 13.15; H32 11.52 7.98 11.88; H33 13.12 8.25 12.58; H34 12.78 8.77 10.92; O35 8.10 11.94 11.03; C36 7.13 12.68 11.73; C37 7.07 12.21 13.17; C38 7.45 14.16 11.62; H39 6.16 12.49 11.25; H40 6.30 12.74 13.73; H41 8.04 12.38 13.66; H42 6.86 11.14 13.22; H43 8.41 14.37 12.10; H44 6.68 14.76 12.11; H45 7.52 14.46 10.58"}, {"state": "ZrF₄", "formula": "ZrF₄", "bonded_neighbours_Å": {"Zr1": "F5 1.90, F3 1.90, F2 1.90, F4 1.90"}, "bader_charges_e": {"Zr1": 2.75, "F5": -0.69}}]}, "run_times": ["r²SCAN+rVV10 relaxation in our DFT code, with the learned potential PET-MAD choosing the steps, 20 runs (155 to 200 atoms): 52 to 459 s each on 16 vCPUs (AMD EPYC, Intel Xeon).", "r²SCAN+rVV10 single point in our DFT code, with a search for lower electronic states, 20 runs (155 to 200 atoms): 105 to 677 s each on 16 vCPUs (AMD EPYC, AMD EPYC 9755, Intel Xeon).", "search for low forms with the learned potential PET-MAD and D3(BJ), 9 runs (155 to 200 atoms): 1,749 to 9,673 s each on 16 vCPUs (AMD EPYC, Intel Xeon).", "search for low forms with the learned potential PET-MAD and D3(BJ), 3 runs (155 to 160 atoms): 2,904 to 3,748 s each on 32 vCPUs (AMD EPYC).", "rev-vdW-DF2 single point in our DFT code, with a search for lower electronic states, 5 runs (155 to 200 atoms): 51 to 199 s each on 16 vCPUs (AMD EPYC, Intel Xeon).", "RPBE single point in our DFT code, with a search for lower electronic states, 5 runs (155 to 200 atoms): 42 to 100 s each on 16 vCPUs (AMD EPYC).", "HSE06-D3(BJ) single point in our DFT code, with a search for lower electronic states, 2 runs (155 to 160 atoms): 21 to 23 s each on one H200.", "ωB97M-V single point in our DFT code, with a search for lower electronic states (160 atoms): 59 s on one H200.", "HSE06-D3(BJ) single point in our DFT code, with a search for lower electronic states, 3 runs (155 to 200 atoms): 22 to 26 s each on one H100.", "ωB97M-V single point in our DFT code, with a search for lower electronic states, 4 runs (155 to 200 atoms): 62 to 78 s each on one H100.", "search for a molecule's low forms with the learned potential OrbMol-v2, 4 runs (2 to 45 atoms): 13 to 160 s each on 8 vCPUs (AMD EPYC, Intel Xeon).", "r²SCAN+rVV10 relaxation of a molecule in our DFT code, with the learned potential OrbMol-v2 choosing the steps, 4 runs (2 to 45 atoms): 12 to 107 s each on 16 vCPUs (AMD EPYC).", "r²SCAN+rVV10 single point of a molecule in our DFT code, with a search for lower electronic states, 3 runs (2 to 12 atoms): 32 to 44 s each on 8 vCPUs (AMD EPYC).", "rev-vdW-DF2 single point of a molecule in our DFT code, with a search for lower electronic states, 3 runs (2 to 12 atoms): 18 to 24 s each on 8 vCPUs (AMD EPYC).", "RPBE single point of a molecule in our DFT code, with a search for lower electronic states, 3 runs (2 to 12 atoms): 9 to 14 s each on 8 vCPUs (AMD EPYC).", "HSE06-D3(BJ) single point of a molecule in our DFT code, with a search for lower electronic states, 2 runs (2 to 12 atoms): 19 to 32 s each on 8 vCPUs (AMD EPYC).", "a run of our DFT code that needed more memory (12 atoms): 41 s on 8 vCPUs (AMD EPYC).", "ωB97M-V single point of a molecule in our DFT code, with a search for lower electronic states, 2 runs (5 to 12 atoms): 14 to 16 s each on one H200.", "ωB97M-V single point of a molecule in our DFT code, with a search for lower electronic states (2 atoms): 66 s on 8 vCPUs (AMD EPYC).", "r²SCAN+rVV10 single point of a molecule in our DFT code, with a search for lower electronic states (45 atoms): 154 s on 16 vCPUs (Intel Xeon).", "rev-vdW-DF2 single point of a molecule in our DFT code, with a search for lower electronic states (45 atoms): 104 s on 16 vCPUs (Intel Xeon).", "RPBE single point of a molecule in our DFT code, with a search for lower electronic states (45 atoms): 48 s on 16 vCPUs (Intel Xeon).", "HSE06-D3(BJ) single point of a molecule in our DFT code, with a search for lower electronic states (45 atoms): 472 s on 16 vCPUs (Intel Xeon).", "a run of our DFT code that needed more memory (45 atoms): 281 s on 16 vCPUs (Intel Xeon 6975P-C).", "ωB97M-V single point of a molecule in our DFT code, with a search for lower electronic states (45 atoms): 44 s on one H100.", "HSE06-D3(BJ) single point of a molecule in our DFT code, with a search for lower electronic states (5 atoms): 12 s on one H200.", "r²SCAN+rVV10 single point of the bulk crystal in our DFT code, with a search for lower electronic states (30 atoms): 18 s on 16 vCPUs (AMD EPYC).", "rev-vdW-DF2 single point of the bulk crystal in our DFT code, with a search for lower electronic states (30 atoms): 11 s on 16 vCPUs (AMD EPYC).", "RPBE single point of the bulk crystal in our DFT code, with a search for lower electronic states (30 atoms): 10 s on 16 vCPUs (AMD EPYC).", "HSE06-D3(BJ) single point of the bulk crystal in our DFT code, with a search for lower electronic states (30 atoms): 23 s on one H200.", "ωB97M-V single point of the bulk crystal in our DFT code, with a search for lower electronic states (30 atoms): 36 s on one H200."]}